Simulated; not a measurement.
{"formula": "La3BeAlS7", "space_group": "P6_3", "property": "point defect", "of": {"defect": "Mg on Al's site"}, "method": {"name": "HSE06 supercell at one k-point, with the atoms held where r²SCAN left them after a search in PBEsol, and corrected for its size", "program": "VASP 6.6.1, with our DFT code for the band gap and the permittivities, and pydefect 0.10.1 for the correction"}, "notes": ["Charges from +1 to −1 were calculated, in a supercell of 48 atoms whose images lie 10.2 Å apart. There, at one mean-value k-point, away from Γ, VASP relaxed nine defect structures with PBEsol, and then, with r²SCAN, the best at each charge that the defect held. A relaxation stops, often at its first step in the second functional, once it is predicted to gain under 4 meV more in the first or 8 meV in the second, and that gain is counted. One that runs out of steps may have up to 50 meV left. The size correction (after Kumagai and Oba) uses a static permittivity of 16.6 to 19.7 by axis.", "Only the nearest neighbours are listed, so longer bonds may be left out.", "The remaining notes are on the crystal's structure and ground state.", "The gap in r²SCAN is typically 20 to 30% too narrow, by our tests."], "caution": "Some of these results are doubtful; see the notes after them.", "values": {"host_band_gap_eV": 3.01, "stable_charges": [0, -1], "transition_levels": [{"charges": "0/-1", "above_valence_band_eV": 0.04, "below_conduction_band_eV": 2.97, "kind": "shallow acceptor"}]}, "structure": {"cell": {"a": 10.198, "c": 5.989}, "sites": [["La", "6c", 0.1411, 0.3916, 0], ["Be", "2b", "1/3", "2/3", 0.4126], ["Al", "2a", 0, 0, 0.2956], ["S", "2b", "1/3", "2/3", 0.7633], ["S", "6c", 0.0785, 0.2153, 0.5527], ["S", "6c", 0.1125, 0.5925, 0.2845]], "relaxed_in": "r²SCAN", "starting_structure": "a calculated one from the Materials Project"}, "ground_state": {"method": "r²SCAN", "program": "our DFT code", "energy_above_hull_meV_per_atom": 66, "magnetic_order": "none"}, "notes_on_the_results": {"notes": ["VASP then ran HSE06 on two of the defect's structures and on the perfect cell, with the atoms held. Those are the states that were stable in r²SCAN or might become so, and the hybrid hasn't tested any other charge. The valence-band top is the perfect cell's highest level, moved by r²SCAN's step from its k-point to the true top, and the gap of 3.0 eV is HSE06's by our DFT code.", "As the Fermi level rises through the gap, the defect's charge goes from 0 to −1. (0/−1) is shallow: no deeper state of its hole was found, and a hydrogen-like model with a calculated band mass of 0.81 free-electron masses binds it by roughly 0.036 eV. No positive state was found to be stable in the gap.", "Counting from the valence-band top, the study from r²SCAN's energies, in the same gap, has (0/−1) shallow, about 0.036 eV from the valence-band top by a hydrogen-like model.", "At a charge of −1, it has 6 S at 2.54 to 2.57 Å and 2 Al at 2.96 to 2.99 Å, where Al had 6 S at 2.41 to 2.46 Å and 2 Al at 2.99 Å.", "In HSE06 some of the charge is in a band at a charge of 0, so that state is left out.", "Much of the conduction-band bottom lies on La, whose 4f levels r²SCAN misplaces, so the defect's levels are less sure than usual.", "These further numbers aren't settled. A state at a charge of 0 isn't counted, since some of the charge is in a band. If it is counted, then by HSE06's own states, at 0 and −1, (0/−1) lies 0.08 eV above the valence-band top. The energy of so spread a hole depends on the cell. At its one k-point, the perfect crystal's highest filled level lies 0.16 eV below the valence-band top, and the hole gains up to 0.12 eV by exchange with itself.", "A shallow level's depth isn't the hybrid's own, since the model takes its mass and permittivity from the study in r²SCAN. HSE06 often makes so wide a gap too narrow, by a few tenths of an eV or, in the widest, by over 2 eV, so levels may lie further from one edge or both than is given, and one just inside the true gap may be missed.", "The remaining notes are on the crystal's structure and ground state.", "The crystal lies 66 meV per atom above another structure of this formula, one from the Materials Project in space group P6_3 too but with its atoms arranged differently."], "on_the_method": {"known_error": "Only two deep acceptors' levels were checked, which were 0.06 and 0.13 eV deeper than measured."}}, "run_times": {"this_property": ["Our DFT code, r²SCAN single point (24 atoms, 36 k-points): 31 s on 4 vCPUs (Intel Xeon).", "Our DFT code, HSE06 single point with band energies (24 atoms, 36 k-points, bands at 2 k-points): 1.7 min on 32 vCPUs (AMD EPYC).", "Our DFT code, r²SCAN single point with band energies (24 atoms, 45 k-points, bands at 4 k-points): 39 s on 4 vCPUs (Intel Xeon).", "Our DFT code, r²SCAN DFPT Γ-point phonons, permittivity and Born charges with their ground state (24 atoms, 45 k-points, further k-points of its own for the field's response): 2.8 min on 16 vCPUs (Intel Xeon).", "pydefect, finite-size charge corrections, 14 runs: 1 to 3 s each on 4 vCPUs, summing to 26 s.", "Its runs, timed or not, include those on the perfect crystal, and the semilocal search for the defect's structures."]}}